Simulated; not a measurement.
{"formula": "K2CePuO4", "space_group": "P2/m", "property": "magnetic ground state among collinear orders", "method": {"name": "r²SCAN+U (U = 1 eV on Ce and 1 eV on Pu)", "program": "dft", "known_error": "Our tests don't give its error for the magnetic order of a compound of Np or Pu, and it can choose the wrong order, or give one to a crystal that really has none."}, "notes": ["The moments are spins alone, and a site's is that within a sphere whose radius is about 0.4 of its atom's shortest bond.", "A label such as O1 counts that element's sites, in the structure's order.", "The values with spin–orbit coupling rest on a further run, with no atom moved and the spins started along c. All the others leave it out. A small change in Ce's spin doesn't show that the coupling matters little.", "The moments on plutonium are the spins alone, without the orbital moment, which opposes the spin and is usually as large or larger. The real moments on plutonium, and their order, may be quite different, or they may vanish. With five 5f electrons plutonium's real moment is about 1 μB at most, and with six it is zero, so a larger spin here doesn't mean a larger real moment.", "The electrons with a U may settle in several states, and this is the lowest that a search found in this cell. The moment on Ce is the spin alone, without the orbital moment, which opposes the spin and is usually larger.", "In our tests on UO₂, CeO₂ and CeF₃, the gap in r²SCAN+U was about 1 to 3 eV too narrow (against the measured gaps in Chen and Kaltsoyannis, J. Phys. Chem. C 126, 11426, 2022; Lukens et al., Chemical Science, 2023; and Itoh et al., Journal of Luminescence, 2009)."], "caution": "Some of these results are doubtful; see the notes after them.", "values": {"magnetic_order": "ferromagnetic", "kind_of_order_is_decided_in_this_method": false, "net_moment_μB_per_formula_unit": 6.0, "magnetisation_T": 0.49, "site_moments_μB": {"Ce": 0.94, "Pu": 4.43, "O1": -0.03, "O2": -0.04}, "with_spin_orbit": {"sizes_of_spin_moments_μB": {"Ce": 0.93, "Pu": 4.27}, "net_spin_moment_μB_per_formula_unit": 5.85}, "without_it_on_the_same_k_points": {"sizes_of_spin_moments_μB": {"Ce": 0.94, "Pu": 4.43}, "net_spin_moment_μB_per_formula_unit": 6.0}, "list_of_orders": [{"order": "spins opposed in none of the Pu–Pu pairs at 3.63 Å, none at 6.31 Å and all at 6.56 Å", "energy_meV_per_magnetic_atom": 0.0}, {"order": "parallel spins", "energy_meV_per_magnetic_atom": 0}, {"order": "spins opposed in none of the Pu–Pu pairs at 3.63 Å, none at 6.31 Å and half at 6.56 Å", "energy_meV_per_magnetic_atom": 0.0}, {"order": "spins opposed in none of the Pu–Pu pairs at 3.63 Å, all at 6.31 Å and none at 6.56 Å", "energy_meV_per_magnetic_atom": 2.1}, {"order": "spins opposed in all of the Pu–Pu pairs at 3.63 Å, all at 6.31 Å and all at 6.56 Å", "energy_meV_per_magnetic_atom": 2.5}, {"order": "Ce opposed to Pu", "energy_meV_per_magnetic_atom": 4.8}]}, "structure": {"cell": {"a": 6.309, "b": 3.625, "c": 6.559, "beta": 108.89}, "sites": [["K", "1a", 0, 0, 0], ["K", "1e", 0.5, 0.5, 0], ["Ce", "1f", 0, 0.5, 0.5], ["Pu", "1g", 0.5, 0, 0.5], ["O", "2m", 0.2331, 0, 0.6929], ["O", "2n", 0.2725, 0.5, 0.3096]], "relaxed_in": "r²SCAN+U (U = 1 eV on Ce and 1 eV on Pu)", "starting_structure": "a calculated one from the Alexandria database"}, "ground_state": {"method": "r²SCAN+U", "program": "dft", "energy_above_hull_meV_per_atom": 0}, "notes_on_the_results": {"notes": ["By their coarse meshes of k-points, the list's energies can be several meV off.", "The magnetic order is undecided, since the lowest states are too close to rank with confidence. One of them has opposed spins and no net moment, and the values are for another.", "This is the lowest state found from 11 collinear starts. The list's distances and energies, per Ce or Pu atom, are from rougher runs with fewer k-points, on the structure relaxed from parallel spins. With the full k-points, and relaxed only where that promised a gain, the best other state lies within 0.1 meV per Ce or Pu atom of it. The gap depends on the order: in r²SCAN+U and on the same k-points, another state, with opposed spins and no net moment, has a gap that is 0.14 eV wider. In the rougher runs, an opposed order at +2.5 meV per Ce or Pu atom has a gap in r²SCAN+U that is 0.26 eV wider than parallel spins'. The list leaves out further states, from +2.1 up."]}}